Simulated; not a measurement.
{"formula": "C17H11NO", "space_group": "P-1", "property": "band gap", "method": {"name": "HSE06, without phonons or spin–orbit coupling, but for the values that name the coupling", "program": "dft", "known_error": ""}, "notes": ["Coordinates of k are in the reciprocal axes of the conventional cell."], "values": {"band_gap_eV": 2.87, "gap_type": "direct", "valence_top_at": "zone-boundary point k = (0.5, 0.5, 0.5)", "conduction_bottom_at": "zone-boundary point k = (0.5, 0.5, 0.5)", "least_direct_gap_eV": 2.87, "band_gap_with_spin_orbit_eV": 2.87}, "structure": {"cell": {"a": 3.819, "b": 10.686, "c": 14.723, "alpha": 74.14, "beta": 86.53, "gamma": 83.34}, "sites": [["C", "2i", 0.0243, 0.0347, 0.2071], ["C", "2i", 0.0298, 0.3965, 0.4184], ["C", "2i", 0.079, 0.3888, 0.3251], ["C", "2i", 0.0825, 0.5109, 0.752], ["C", "2i", 0.1163, 0.9366, 0.2884], ["C", "2i", 0.1145, 0.5024, 0.8452], ["C", "2i", 0.1262, 0.0156, 0.1192], ["C", "2i", 0.1768, 0.2966, 0.4917], ["C", "2i", 0.2799, 0.2796, 0.3067], ["C", "2i", 0.3068, 0.8206, 0.2823], ["C", "2i", 0.3181, 0.9002, 0.1122], ["C", "2i", 0.314, 0.3801, 0.8846], ["C", "2i", 0.3736, 0.1879, 0.4732], ["C", "2i", 0.4099, 0.8008, 0.1939], ["C", "2i", 0.3933, 0.3203, 0.8122], ["C", "2i", 0.4242, 0.1802, 0.3804], ["C", "2i", 0.4318, 0.3358, 0.9776], ["H", "2i", 0.0169, 0.5746, 0.8818], ["H", "2i", 0.0383, 0.95, 0.3575], ["H", "2i", 0.0567, 0.0925, 0.056], ["H", "2i", 0.1315, 0.5207, 0.5666], ["H", "2i", 0.1268, 0.8746, 0.7889], ["H", "2i", 0.1353, 0.303, 0.5639], ["H", "2i", 0.3251, 0.2736, 0.2344], ["H", "2i", 0.3748, 0.744, 0.3458], ["H", "2i", 0.402, 0.8879, 0.0433], ["H", "2i", 0.4199, 0.9033, 0.635], ["H", "2i", 0.4914, 0.1106, 0.5305], ["O", "2i", 0.2523, 0.4005, 0.7321], ["N", "2i", 0.4707, 0.6978, 0.9456]], "relaxed_in": "r²SCAN+rVV10", "starting_structure": "a measured one from the Crystallography Open Database"}, "ground_state": {"method": "r²SCAN+rVV10", "program": "dft", "energy_above_hull_meV_per_atom": 231, "band_gap_eV": 2.27, "magnetic_order": "none"}, "notes_on_the_results": {"notes": ["The valence bands are as high at the zone-boundary point k = (0.5, 0.5, 0), to within 0.01 eV.", "Spin–orbit coupling doesn't change the gap in r²SCAN on this structure, and so is taken not to change HSE06's.", "The remaining notes are on the crystal's structure and ground state.", "Its volume ends 9% smaller than in the measured structure from which it began. The calculation leaves out thermal and zero-point expansion."]}, "run_times": {"this_property": ["HSE06 single point with band energies (60 atoms, 24 k-points, bands at 4 k-points): 34 s on 32 vCPUs (AMD EPYC).", "r²SCAN single point, 2 runs (60 atoms): 9 s (20 k-points) and 53 s (72 k-points) on 16 vCPUs (Intel Xeon).", "r²SCAN single point with band energies, 2 runs (60 atoms, 20 k-points): 32 s (bands at 32 k-points) and 33 s (bands at 73 k-points) on 16 vCPUs (Intel Xeon).", "r²SCAN+SOC single point with band energies (60 atoms, 20 k-points, with a search for the band edges over many further k-points): 18 s on 16 vCPUs (AMD EPYC).", "Together these used 57 vCPU-minutes.", "Of these, the runs added for a study of the band edges with spin–orbit coupling (methods run: r²SCAN, r²SCAN+SOC) used 39 vCPU-minutes.", "A calculation may also rest on runs that weren't added for it."]}}